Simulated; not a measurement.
{"formula": "Cu2SiTe4", "space_group": "I-42m", "property": "relaxed structure and formation energy", "method": {"name": "r²SCAN+rVV10", "program": "dft"}, "notes": ["A learned potential took the relaxation's first steps, and DFT finished it. No distortion of lower symmetry was looked for, except any that an order of spins or orbitals brings, so the crystal may be unstable against one.", "The values with spin–orbit coupling rest on a further run, with no atom moved. All the others leave it out.", "The hull is built from a list of measured and predicted phases of these elements, in the same method. Most of those were relaxed by a learned potential and then loosely by DFT, which in a few left the potential's cell as it was.", "In our tests the cohesive energies of 22 transition metals missed by 0.4 eV per atom on average, and a compound carries its elements' errors in proportion.", "The states at the Fermi level are averaged over about 0.1 eV.", "The formation energy is relative to fcc Cu, diamond Si and trigonal Te.", "Our list of phases has no other structure of this formula, so none was compared."], "structure": {"cell": {"a": 5.863, "c": 10.984}, "sites": [["Cu", "4d", 0, 0.5, 0.25], ["Si", "2a", 0, 0, 0], ["Te", "8i", 0.2381, 0.2381, 0.3803]], "relaxed_in": "r²SCAN+rVV10", "before_relaxation": {"source": "a calculated one from the Alexandria database", "space_group": "I-42m", "cell": {"a": 5.949, "c": 11.131}, "sites": [["Cu", "4d", 0, 0.5, 0.25], ["Si", "2a", 0, 0, 0], ["Te", "8i", 0.2396, 0.2396, 0.3803]]}}, "values": {"formation_energy_eV_per_atom": -0.052, "energy_above_hull_meV_per_atom": 48, "cohesive_energy_eV_per_atom": 3.35, "band_gap_eV": 0.0, "states_at_fermi_level_per_eV_per_atom": 0.59, "unenhanced_sommerfeld_coefficient_mJ_per_K2_per_mol_of_atoms": 1.38, "density_g_per_cm3": 5.85, "volume_Å3_per_atom": 26.97, "magnetic_order": "none", "formation_energy_with_spin_orbit_eV_per_atom": -0.051, "band_gap_with_spin_orbit_eV": 0.0, "states_at_fermi_level_with_spin_orbit_per_eV_per_atom": 0.46, "dimensions_of_bonding": 3, "is_polar": false, "nearest_neighbours_Å": {"Cu–Te": 2.52, "Si–Te": 2.54}, "neighbours": {"Cu": "4 Te at 2.52 Å [CuTe₄ tetrahedron]", "Si": "4 Te at 2.54 Å [SiTe₄ tetrahedron, angles 106 to 118°]", "Te": "2 Cu at 2.52 Å and 1 Si at 2.54 Å"}, "lowest_mixture_of_other_formulas": [{"formula": "Cu3SiTe4", "space_group": "I-42m", "share_of_atoms": 0.762, "formation_energy_eV_per_atom": -0.115, "structure_is_from": "Alexandria"}, {"formula": "SiTe2", "space_group": "P2_1/c", "share_of_atoms": 0.143, "formation_energy_eV_per_atom": -0.082, "structure_is_by_analogy": true}, {"formula": "Te", "share_of_atoms": 0.095}], "energy_above_that_mixture_meV_per_atom": 48}, "notes_on_the_results": {"notes": ["Through its 4 Te, Cu shares corners with 4 Cu (Cu–Te–Cu 111°) and 4 Si. Through its 4 Te, Si shares corners with 8 Cu.", "No lower state came from starting with parallel or opposed spins. The first, coarse run had moments, which died in the relaxation."], "on_the_method": {"known_error": "On compounds with a large volume per atom in our tests, it missed measured formation enthalpies by 0.06 eV per atom and volumes by 1.7% on average. Its competing phases and elements may have used any of our builds. Put on one zero, their energies agreed within 0.13 meV per atom in nine of ten, but about one magnetic run in fifty ended in another state."}}, "run_times": {"relaxation_and_ground_state": ["The learned potential PET-MAD, first guess at the structure, which DFT may not use (7 atoms): 13 s on 4 vCPUs (AMD EPYC).", "r²SCAN+rVV10 single point, 8 runs (7 atoms): from 9 s (6×6×6 k-mesh, light settings) to 20 s (200 k-points, spin-polarised, light settings) on 4 vCPUs (AMD EPYC), summing to 2.1 min.", "r²SCAN+rVV10 single point, 4 runs (14 atoms, spin-polarised, light settings): from 7 s (100 k-points) to 16 s (108 k-points) on 16 vCPUs (AMD EPYC), summing to 42 s.", "r²SCAN+rVV10 relaxation, 2 runs (7 atoms, 200 k-points, spin-polarised, 5 steps): 15 s each on 16 vCPUs (AMD EPYC).", "r²SCAN+rVV10 single point with band energies (7 atoms, 245 k-points, bands at 105 k-points): 12 s on 16 vCPUs (AMD EPYC).", "r²SCAN+rVV10 single point with density of states (7 atoms, 5×5×5 k-mesh, 10×10×10 k-mesh for the density of states): 20 s on 4 vCPUs (AMD EPYC).", "r²SCAN+rVV10+SOC single point with density of states (7 atoms, 5×5×5 k-mesh, 10×10×10 k-mesh for the density of states): 22 s on 16 vCPUs (AMD EPYC).", "Together these used 39 vCPU-minutes."]}}